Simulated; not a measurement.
{"formula": "Ba7Sb4O", "space_group": "C2/m", "property": "Bader charges", "method": {"name": "r²SCAN+rVV10, with Bader's analysis of the density", "program": "our DFT code", "known_error": "In our tests on over 100 crystals, our DFT code's and VASP's mean charges of an element differed by 0.01 e in the median, and by about 0.3 e at most, in perchlorates, where our DFT code's match a calculation with all the electrons."}, "notes": ["Sites are numbered by element in the order of the structure's list, and are given only where an element's atoms differ by 0.05 e or more.", "A Bader charge is not an oxidation state: in a salt it's usually smaller, and in an alloy it also counts how the atoms share the space.", "Our own script averages the atoms' charges, and gives any maximum of the density on a bond between two like atoms of a non-metal or metalloid to those atoms.", "The values leave out spin–orbit coupling.", "The remaining notes are on the crystal's structure and ground state.", "The gap in r²SCAN+rVV10 is typically 20 to 30% too narrow, by our tests."], "structure": {"cell": {"a": 18.026, "b": 5.741, "c": 12.32, "beta": 127.79}, "sites": [["Ba", "2a", 0, 0, 0], ["Ba", "4i", 0.1411, 0, 0.5372], ["Ba", "4i", 0.2906, 0, 0.1388], ["Ba", "4i", 0.4304, 0, 0.7596], ["Sb", "4i", 0.0808, 0, 0.7863], ["Sb", "4i", 0.2219, 0, 0.3361], ["O", "2b", 0, 0.5, 0]], "relaxed_in": "r²SCAN+rVV10", "starting_structure": "a calculated one from the Alexandria database"}, "values": {"mean_charges_e": {"Ba": 1.29, "Sb": -1.9, "O": -1.44}, "charges_of_unlike_sites_e": {"Ba1": 1.36, "Ba2": 1.28, "Ba3": 1.23, "Ba4": 1.32, "Sb1": -1.93, "Sb2": -1.86}, "mean_basin_volumes_Å3": {"Ba": 32.6, "Sb": 62.3, "O": 24.1}}, "ground_state": {"method": "r²SCAN+rVV10", "program": "our DFT code", "energy_above_hull_meV_per_atom": 106, "magnetic_order": "none"}, "run_times": {"this_property": ["Our DFT code, r²SCAN+rVV10 single point with Bader charges (12 atoms, 81 k-points): 16 s on 16 vCPUs (AMD EPYC)."]}}